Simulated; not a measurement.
{"material": "amorphous Nd₂O₃ on monolayer MoTe₂", "family": "amorphous insulators on monolayer channels", "design": {"channel": "MoTe2", "host": "Nd", "guest": null, "share": 0.5, "nitrogen": 0}, "what": "one periodic stack of amorphous Nd₂O₃ and monolayer MoTe₂, with two interfaces", "formula": "Mo12Nd50H8O79Te24", "method": "A stack is periodic, with one perfect trigonal prismatic sheet of 12 formula units between the two faces of a film of the insulator. The film was melted and quenched alone by the learned potential PET-MAD, with every mass set to 25 u, and four hydrogens on each face, which extra anions balance (two H₂O in an oxide). Restraints kept it within 21 Å, the anions apart, and each hydrogen on an anion near its face. That potential, with D3's dispersion, laid the sheet on the film and set the stack's height. Then r²SCAN+rVV10 relaxed its atoms for up to about eight steps at Γ, and r²SCAN at one other k-point lined up the sheet and the film's middle by the potentials at their atoms. The insulator's edges are medians over 6 cells of the glass alone, which PET-MAD quenched and r²SCAN relaxed. They are from PBE0 with 1/ε∞ of exact exchange, in one snapshot of PET-MAD's zero-point and 300 K vibrations. The sheet is cut from the 2H crystal, as r²SCAN+rVV10 relaxes that. Its edges are the free sheet's in HSE06, each moved as spin–orbit coupling moves r²SCAN's. The code is our DFT code, but for the crystal, the spin–orbit shifts and the glass's ε∞, which are VASP's.", "check_against_measurements": {"summary": "This method failed its check, against 20 barriers for holes by photoemission on MoS₂ and WS₂ of one or more layers. A change of insulator was 1.31 eV off (root mean square), where 0.5 was allowed and predicting no change gives 1.28. The values were 1.0 eV off, and the worst, one each of TiO₂ and ZnO, 2.5 eV. Three changes of channel on silica were 0.95 eV off, against 0.57. Six conduction edges by internal photoemission were from 0.4 eV too low to 1.4 eV too high. These figures are from before hydrogen was tethered to the anions in the melt. The channel's gap, which the barrier for electrons subtracts, is unchecked, as are the density, the permittivity and the bonds.", "properties": {}}, "known_limit": "Where our DFT code holds a lanthanide's 4f shell in the core, it uses pslibrary's PAW files with an added f projector. That projector was set by agreement with VASP, so a repeat in VASP isn't wholly independent.", "caveats": ["The barriers rest on the dipoles of the film's faces, which the potential and the assumed amount of hydrogen set, and the standard errors leave that out. The potential feels no long-range field, and nothing keeps a film unpolarised. So a stack's barriers are for the film's middle, between faces whose own can differ by 2 eV. An insulator that is grown on a sheet may meet it quite differently, and its screening of the sheet's gap isn't included.", "A stack has a gap if r²SCAN gives it over 0.3 eV at its one k-point. The others are averaged in, and the mean is unsound if they are the majority.", "The learned potential treated Nd as La. DFT has Nd with its 4f shell in the core, so the edges leave out any 4f levels.", "By our own rule, a cell is partly crystallised if its cations' strongest Bragg peak is over half a perfect crystal's. Glassy ones have 0.15 to 0.4 of it, and some lie between.", "The hybrid's gaps of these glasses can miss those of real films by about 2 eV either way. Silica's is 9.9 eV against a measured 8.9 (Afanas'ev and Stesmans, 2000).", "The quick quench leaves defects in some films, such as molecules of water, or silicon with under four anions."], "this_stack": {"electron_barrier_ev": 2.673, "hole_barrier_ev": 0.906, "r2scan_gap_at_one_k_point_ev": 1.061}, "mean_of_all_stacks": {"electron_barrier_ev": 2.948, "hole_barrier_ev": 0.632, "percent_with_a_gap": 93.75}, "partly_crystallised": false, "strongest_bragg_peak_of_the_cations": 0.416, "closest_pair_across_without_hydrogen": {"atoms": "Te–O", "angstrom": 3.03}, "hydrogens_on_no_anion": 0, "quench_ps": 15.3, "structure_from_learned_potential": {"lattice_angstrom": [[12.271, 0.0, 0.0], [-6.135, 10.627, 0.0], [0.0, 0.0, 26.191]], "sites_fractional": [["Mo", 0.1613, 0.6689, 0.0608], ["Te", 0.8233, 0.3316, 0.9916], ["Te", 0.8245, 0.3322, 0.1265], ["Mo", 0.3233, 0.9979, 0.0619], ["Te", 0.9924, 0.6656, 0.9938], ["Te", 0.9905, 0.6664, 0.1286], ["Mo", 0.1596, 0.1662, 0.0603], ["Te", 0.8266, 0.8348, 0.9899], ["Te", 0.8231, 0.8367, 0.1245], ["Mo", 0.3234, 0.4986, 0.0588], ["Te", 0.9946, 0.1686, 0.9903], ["Te", 0.9912, 0.1669, 0.1273], ["Mo", 0.4909, 0.8339, 0.0585], ["Te", 0.1586, 0.502, 0.9911], ["Te", 0.1583, 0.5001, 0.1284], ["Mo", 0.491, 0.3382, 0.0601], ["Te", 0.1613, 0.0004, 0.9926], ["Te", 0.1562, 0.9984, 0.1299], ["Mo", 0.6579, 0.6655, 0.0575], ["Te", 0.3236, 0.3321, 0.9905], ["Te", 0.3233, 0.3337, 0.129], ["Mo", 0.8237, 0.0037, 0.0577], ["Te", 0.49, 0.6657, 0.9887], ["Te", 0.4919, 0.6654, 0.1257], ["Mo", 0.6563, 0.1652, 0.0596], ["Te", 0.3243, 0.8348, 0.9913], ["Te", 0.3272, 0.8332, 0.1298], ["Mo", 0.8217, 0.4992, 0.0598], ["Te", 0.487, 0.1672, 0.9942], ["Te", 0.4919, 0.1705, 0.1278], ["Mo", 0.9929, 0.8351, 0.0597], ["Te", 0.6574, 0.4984, 0.9894], ["Te", 0.6586, 0.5026, 0.1287], ["Mo", 0.9932, 0.3346, 0.0591], ["Te", 0.6554, 0.0009, 0.9892], ["Te", 0.6567, 0.9998, 0.1273], ["O", 0.4288, 0.2193, 0.4263], ["O", 0.7952, 0.0766, 0.8084], ["O", 0.216, 0.8263, 0.8612], ["Nd", 0.7675, 0.904, 0.5179], ["O", 0.3965, 0.5141, 0.3764], ["Nd", 0.3979, 0.5392, 0.2861], ["O", 0.4806, 0.8269, 0.78], ["Nd", 0.408, 0.8354, 0.5017], ["O", 0.7789, 0.2629, 0.5969], ["O", 0.2851, 0.0042, 0.3067], ["O", 0.6196, 0.2067, 0.7715], ["Nd", 0.9799, 0.9264, 0.6122], ["Nd", 0.2458, 0.7658, 0.7791], ["O", 0.8503, 0.5235, 0.5672], ["Nd", 0.0933, 0.5606, 0.2803], ["O", 0.0673, 0.5268, 0.369], ["Nd", 0.0991, 0.9582, 0.7399], ["Nd", 0.7973, 0.2249, 0.5059], ["Nd", 0.1186, 0.8828, 0.4957], ["Nd", 0.6883, 0.1918, 0.2937], ["Nd", 0.2991, 0.332, 0.7931], ["Nd", 0.0037, 0.7413, 0.8676], ["O", 0.5901, 0.5131, 0.7805], ["Nd", 0.5952, 0.0334, 0.8123], ["O", 0.5095, 0.0881, 0.2451], ["Nd", 0.0649, 0.8601, 0.2824], ["O", 0.9011, 0.1186, 0.4558], ["O", 0.2435, 0.027, 0.6721], ["Nd", 0.9338, 0.6107, 0.6438], ["O", 0.1602, 0.3852, 0.4363], ["Nd", 0.0652, 0.5463, 0.5347], ["O", 0.9378, 0.2676, 0.7156], ["O", 0.1636, 0.1185, 0.8035], ["O", 0.0055, 0.3364, 0.5365], ["Nd", 0.8438, 0.0402, 0.7239], ["O", 0.6637, 0.3456, 0.3391], ["O", 0.7419, 0.8727, 0.3784], ["Nd", 0.4444, 0.5206, 0.5462], ["O", 0.7147, 0.5156, 0.6643], ["O", 0.7953, 0.1462, 0.353], ["O", 0.1194, 0.5469, 0.7566], ["Nd", 0.3813, 0.1835, 0.2511], ["O", 0.6273, 0.6459, 0.3151], ["O", 0.3155, 0.3358, 0.5012], ["O", 0.9063, 0.0758, 0.5719], ["Nd", 0.2464, 0.2163, 0.639], ["O", 0.3081, 0.6684, 0.3181], ["O", 0.533, 0.1298, 0.874], ["Nd", 0.9747, 0.9881, 0.397], ["O", 0.168, 0.0908, 0.5633], ["O", 0.647, 0.7366, 0.7248], ["O", 0.8106, 0.0796, 0.2496], ["O", 0.6713, 0.9966, 0.6713], ["Nd", 0.3875, 0.1912, 0.5154], ["O", 0.3267, 0.9955, 0.7759], ["O", 0.2734, 0.6255, 0.5104], ["O", 0.9514, 0.9648, 0.3061], ["O", 0.3788, 0.5399, 0.7495], ["O", 0.0636, 0.9447, 0.8805], ["Nd", 0.9774, 0.3064, 0.3917], ["Nd", 0.5508, 0.6809, 0.7989], ["Nd", 0.2765, 0.6148, 0.406], ["O", 0.0615, 0.5189, 0.6256], ["O", 0.1826, 0.7653, 0.2527], ["O", 0.2624, 0.8241, 0.4377], ["Nd", 0.9661, 0.6403, 0.395], ["Nd", 0.448, 0.1501, 0.7161], ["O", 0.294, 0.7643, 0.6884], ["O", 0.5234, 0.7815, 0.2497], ["O", 0.7773, 0.7217, 0.8436], ["O", 0.0936, 0.1979, 0.36], ["Nd", 0.6479, 0.3575, 0.4286], ["Nd", 0.2828, 0.3043, 0.4074], ["O", 0.1771, 0.117, 0.2419], ["O", 0.45, 0.3707, 0.6072], ["O", 0.1723, 0.0852, 0.4493], ["O", 0.9996, 0.6669, 0.483], ["O", 0.8306, 0.7377, 0.2422], ["O", 0.4459, 0.8562, 0.5967], ["O", 0.0275, 0.0774, 0.6789], ["O", 0.5947, 0.4495, 0.5182], ["O", 0.3259, 0.9718, 0.5313], ["O", 0.9374, 0.6405, 0.3088], ["O", 0.6358, 0.9964, 0.5036], ["O", 0.609, 0.6867, 0.4979], ["Nd", 0.3115, 0.0025, 0.3911], ["Nd", 0.9608, 0.2677, 0.6263], ["Nd", 0.6122, 0.0591, 0.597], ["O", 0.0751, 0.8636, 0.3773], ["O", 0.6045, 0.2275, 0.5139], ["Nd", 0.7115, 0.5195, 0.2879], ["O", 0.3736, 0.2919, 0.7164], ["Nd", 0.288, 0.0512, 0.858], ["Nd", 0.2205, 0.5337, 0.6806], ["O", 0.086, 0.2961, 0.8365], ["Nd", 0.6475, 0.987, 0.405], ["Nd", 0.3892, 0.8794, 0.279], ["O", 0.1717, 0.4089, 0.2741], ["O", 0.9153, 0.8648, 0.4777], ["Nd", 0.7437, 0.8551, 0.286], ["Nd", 0.9708, 0.0504, 0.8467], ["O", 0.8205, 0.486, 0.7669], ["Nd", 0.5242, 0.5067, 0.6858], ["O", 0.8462, 0.4863, 0.8713], ["Nd", 0.6459, 0.3647, 0.5908], ["O", 0.9109, 0.9297, 0.7755], ["O", 0.9505, 0.7912, 0.6828], ["Nd", 0.0861, 0.2042, 0.5109], ["Nd", 0.7926, 0.6397, 0.5123], ["Nd", 0.2791, 0.8967, 0.6194], ["O", 0.036, 0.7602, 0.7815], ["O", 0.0757, 0.7918, 0.5848], ["O", 0.8486, 0.3996, 0.2562], ["Nd", 0.6378, 0.374, 0.823], ["O", 0.7482, 0.5787, 0.4172], ["O", 0.8436, 0.3646, 0.4415], ["Nd", 0.8134, 0.6684, 0.7514], ["O", 0.1783, 0.356, 0.6309], ["O", 0.5058, 0.0068, 0.3546], ["O", 0.437, 0.6044, 0.6363], ["O", 0.4905, 0.1303, 0.6307], ["O", 0.4753, 0.3948, 0.2691], ["O", 0.4159, 0.2726, 0.8369], ["O", 0.7984, 0.78, 0.5774], ["Nd", 0.6033, 0.665, 0.406], ["Nd", 0.0527, 0.1823, 0.2719], ["Nd", 0.5036, 0.7948, 0.6788], ["Nd", 0.9355, 0.3864, 0.7805], ["O", 0.4887, 0.7779, 0.4238], ["H", 0.8526, 0.3853, 0.2201], ["H", 0.8289, 0.7382, 0.2055], ["H", 0.7913, 0.0721, 0.2136], ["H", 0.5325, 0.7902, 0.213], ["H", 0.0992, 0.3386, 0.8689], ["H", 0.842, 0.4585, 0.9061], ["H", 0.55, 0.1321, 0.91], ["H", 0.7354, 0.6639, 0.8714]]}, "structure_after_r2scan": {"lattice_angstrom": [[12.271, 0.0, 0.0], [-6.135, 10.627, 0.0], [0.0, 0.0, 26.191]], "sites_fractional": [["Mo", 0.1799, 0.7003, 0.0621], ["Te", 0.8303, 0.3659, 0.9912], ["Te", 0.8304, 0.3681, 0.1328], ["Mo", 0.3151, 0.0178, 0.0638], ["Te", 0.9987, 0.7008, 0.9991], ["Te", 0.9979, 0.7017, 0.1249], ["Mo", 0.1803, 0.2, 0.0634], ["Te", 0.8323, 0.869, 0.9895], ["Te", 0.8318, 0.8681, 0.1322], ["Mo", 0.3145, 0.5172, 0.0622], ["Te", 0.9993, 0.2004, 0.9996], ["Te", 0.9983, 0.2012, 0.1252], ["Mo", 0.4969, 0.8811, 0.062], ["Te", 0.1645, 0.5338, 0.9903], ["Te", 0.164, 0.534, 0.1342], ["Mo", 0.497, 0.3831, 0.0622], ["Te", 0.1684, 0.0362, 0.9911], ["Te", 0.1619, 0.0318, 0.1355], ["Mo", 0.6801, 0.7003, 0.0607], ["Te", 0.3295, 0.3655, 0.991], ["Te", 0.3304, 0.3666, 0.1351], ["Mo", 0.8162, 0.0193, 0.0617], ["Te", 0.4963, 0.6992, 0.9987], ["Te", 0.4982, 0.6988, 0.1241], ["Mo", 0.6774, 0.2, 0.0625], ["Te", 0.3309, 0.868, 0.9909], ["Te", 0.3311, 0.8652, 0.1348], ["Mo", 0.8156, 0.5198, 0.0614], ["Te", 0.4953, 0.1992, 0.0004], ["Te", 0.4964, 0.202, 0.1263], ["Mo", 0.999, 0.8832, 0.0607], ["Te", 0.6631, 0.5326, 0.9897], ["Te", 0.6649, 0.5353, 0.1333], ["Mo", 0.9986, 0.3827, 0.062], ["Te", 0.6631, 0.0335, 0.9907], ["Te", 0.6625, 0.0331, 0.1335], ["O", 0.4199, 0.2231, 0.4226], ["O", 0.8014, 0.0574, 0.8026], ["O", 0.2206, 0.8001, 0.8547], ["Nd", 0.7827, 0.917, 0.5177], ["O", 0.3908, 0.5178, 0.3841], ["Nd", 0.4014, 0.5576, 0.2961], ["O", 0.4701, 0.8045, 0.7724], ["Nd", 0.4149, 0.8388, 0.5023], ["O", 0.7565, 0.2586, 0.5953], ["O", 0.2778, 0.0019, 0.3106], ["O", 0.6187, 0.2008, 0.7598], ["Nd", 0.0006, 0.9069, 0.6089], ["Nd", 0.2469, 0.7488, 0.7714], ["O", 0.8392, 0.5213, 0.5699], ["Nd", 0.0941, 0.5557, 0.2894], ["O", 0.0572, 0.5146, 0.3763], ["Nd", 0.1032, 0.9397, 0.7318], ["Nd", 0.7796, 0.217, 0.5066], ["Nd", 0.1191, 0.8635, 0.4906], ["Nd", 0.6803, 0.1891, 0.304], ["Nd", 0.306, 0.3063, 0.7917], ["Nd", 0.0123, 0.7251, 0.8607], ["O", 0.5827, 0.4959, 0.7772], ["Nd", 0.6052, 0.0196, 0.7907], ["O", 0.5123, 0.0929, 0.249], ["Nd", 0.0543, 0.8395, 0.2921], ["O", 0.9108, 0.1234, 0.4603], ["O", 0.237, 0.0106, 0.6616], ["Nd", 0.9028, 0.5764, 0.6519], ["O", 0.1477, 0.3782, 0.4422], ["Nd", 0.0584, 0.564, 0.5417], ["O", 0.9368, 0.2552, 0.7108], ["O", 0.1706, 0.0926, 0.7962], ["O", 0.9861, 0.3534, 0.5339], ["Nd", 0.8592, 0.0378, 0.718], ["O", 0.6249, 0.3248, 0.3357], ["O", 0.7521, 0.8763, 0.3919], ["Nd", 0.45, 0.5119, 0.5465], ["O", 0.6868, 0.4894, 0.6587], ["O", 0.7936, 0.112, 0.3466], ["O", 0.1221, 0.5348, 0.7537], ["Nd", 0.4036, 0.2016, 0.2693], ["O", 0.617, 0.6677, 0.3236], ["O", 0.3104, 0.337, 0.5003], ["O", 0.8616, 0.0883, 0.5766], ["Nd", 0.2294, 0.2053, 0.6352], ["O", 0.3037, 0.6742, 0.3254], ["O", 0.5148, 0.0633, 0.8625], ["Nd", 0.9848, 0.9883, 0.4027], ["O", 0.154, 0.0936, 0.561], ["O", 0.6313, 0.7075, 0.7201], ["O", 0.8536, 0.0585, 0.2413], ["O", 0.6604, 0.9839, 0.6878], ["Nd", 0.3625, 0.1749, 0.5116], ["O", 0.3203, 0.9712, 0.7639], ["O", 0.2607, 0.6327, 0.5096], ["O", 0.967, 0.9686, 0.313], ["O", 0.3597, 0.5081, 0.7481], ["O", 0.0738, 0.9259, 0.8781], ["Nd", 0.9687, 0.2897, 0.3932], ["Nd", 0.5246, 0.6524, 0.7913], ["Nd", 0.264, 0.6102, 0.4139], ["O", 0.0444, 0.5062, 0.632], ["O", 0.1803, 0.7604, 0.256], ["O", 0.2621, 0.8231, 0.4388], ["Nd", 0.9508, 0.6232, 0.396], ["Nd", 0.438, 0.1353, 0.7075], ["O", 0.2949, 0.7373, 0.6813], ["O", 0.5326, 0.8079, 0.2592], ["O", 0.7929, 0.7005, 0.8413], ["O", 0.0987, 0.1977, 0.3645], ["Nd", 0.6317, 0.3489, 0.4295], ["Nd", 0.2813, 0.3111, 0.4105], ["O", 0.2165, 0.1611, 0.2385], ["O", 0.436, 0.3456, 0.6024], ["O", 0.1867, 0.0642, 0.4491], ["O", 0.9786, 0.647, 0.4826], ["O", 0.8222, 0.7437, 0.255], ["O", 0.4652, 0.8524, 0.5943], ["O", 0.0318, 0.0542, 0.6745], ["O", 0.5981, 0.459, 0.5142], ["O", 0.3236, 0.9662, 0.5304], ["O", 0.9318, 0.6244, 0.3097], ["O", 0.6395, 0.9969, 0.5015], ["O", 0.6153, 0.6951, 0.5031], ["Nd", 0.3148, 0.0049, 0.3938], ["Nd", 0.9468, 0.2829, 0.6223], ["Nd", 0.6361, 0.0458, 0.6071], ["O", 0.0624, 0.8417, 0.3826], ["O", 0.589, 0.2281, 0.5075], ["Nd", 0.6946, 0.5348, 0.3073], ["O", 0.3631, 0.2734, 0.7117], ["Nd", 0.2932, 0.0221, 0.8463], ["Nd", 0.2144, 0.5157, 0.6764], ["O", 0.1136, 0.2585, 0.8391], ["Nd", 0.6493, 0.9882, 0.4087], ["Nd", 0.3828, 0.8808, 0.2856], ["O", 0.1755, 0.413, 0.2797], ["O", 0.9208, 0.8607, 0.4804], ["Nd", 0.7565, 0.8798, 0.2991], ["Nd", 0.9825, 0.0279, 0.8386], ["O", 0.832, 0.4933, 0.7443], ["Nd", 0.5097, 0.4821, 0.6831], ["O", 0.8493, 0.4541, 0.8525], ["Nd", 0.6336, 0.3531, 0.5838], ["O", 0.911, 0.9083, 0.7682], ["O", 0.946, 0.7711, 0.6801], ["Nd", 0.0899, 0.2447, 0.5165], ["Nd", 0.7927, 0.6471, 0.5175], ["Nd", 0.2941, 0.8896, 0.6145], ["O", 0.0395, 0.751, 0.7776], ["O", 0.0873, 0.7783, 0.58], ["O", 0.8754, 0.3634, 0.2691], ["Nd", 0.638, 0.3609, 0.8088], ["O", 0.7308, 0.5635, 0.4018], ["O", 0.7989, 0.3079, 0.4289], ["Nd", 0.809, 0.679, 0.7494], ["O", 0.159, 0.3402, 0.6151], ["O", 0.5075, 0.014, 0.3591], ["O", 0.4234, 0.5801, 0.6346], ["O", 0.4898, 0.0978, 0.631], ["O", 0.4837, 0.419, 0.276], ["O", 0.4287, 0.249, 0.8336], ["O", 0.8086, 0.7929, 0.5784], ["Nd", 0.5975, 0.6723, 0.4131], ["Nd", 0.0688, 0.1858, 0.2765], ["Nd", 0.4994, 0.7754, 0.6747], ["Nd", 0.9289, 0.3894, 0.769], ["O", 0.4852, 0.7807, 0.427], ["H", 0.8785, 0.348, 0.2331], ["H", 0.8172, 0.7396, 0.2183], ["H", 0.8178, 0.0826, 0.2138], ["H", 0.5492, 0.8216, 0.223], ["H", 0.0937, 0.3128, 0.8583], ["H", 0.8498, 0.4237, 0.8865], ["H", 0.5423, 0.0841, 0.8973], ["H", 0.736, 0.6333, 0.8634]]}, "definitions": "The barrier for holes is the channel's valence edge less the insulator's, and that for electrons is the insulator's conduction edge less the channel's. By our own rule, the glass's valence edge passes over one filled level for every 20 anions, which in oxides usually puts it 0.2 to 0.7 eV under the highest, and with nitrogen can put it further. Its conduction edge passes over up to as many empty levels that are spread over fewer than ten atoms.", "run_times": ["r²SCAN and HSE06 on the channel in our DFT code, 2 runs (3 to 12 atoms): 17 to 235 s each on 16 vCPUs (AMD EPYC, Intel Xeon).", "melt, quench and vibrations of the glass with PET-MAD, 6 runs (95 atoms): 1,860 to 2,078 s each on 4 vCPUs (AMD EPYC).", "r²SCAN relaxation of the glass in our DFT code, 6 runs (95 atoms): 143 to 691 s each on 16 vCPUs (AMD EPYC, Intel Xeon).", "levels of the glass in our DFT code, once with HSE06 and twice with dielectric-dependent PBE0, 6 runs (95 atoms): 255 to 420 s each on 16 vCPUs (AMD EPYC, Intel Xeon).", "melt and quench of the film with PET-MAD, 16 runs (137 atoms): 1,646 to 2,741 s each on 4 vCPUs (AMD EPYC).", "relaxation of the sheet on the film with PET-MAD and D3, 16 runs (173 atoms): 263 to 683 s each on 4 vCPUs (AMD EPYC, Intel Xeon).", "r²SCAN+rVV10 relaxation of the stack in our DFT code, 16 runs (173 atoms): 135 to 342 s each on 16 vCPUs (AMD EPYC, Intel Xeon)."]}